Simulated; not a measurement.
{"formula": "Ba3Mg4Sn4", "space_group": "Immm", "property": "electric field gradients and quadrupole couplings", "method": {"name": "r²SCAN", "program": "dft", "known_error": "In our tests on 74 crystals, 83 quadrupole couplings of various elements lay typically 10% from the measured ones, and within 25% four times in five, though small ones can be far off."}, "notes": ["The gradients are for atoms at rest. Vzz is the tensor's principal value of largest size. A coupling is the size of eQVzz/h, for the isotope's tabulated quadrupole moment Q (Stone, IAEA, INDC(NDS)-0833, 2021). A site's number counts its element's sites in the structure's order.", "Spin–orbit coupling is left out, which can move the gradients at and beside Sn. In our tests it moved some heavy elements' by next to nothing, and Bi's in Bi₂Se₃ by over half.", "At Ba1, Ba2, Sn1 and Sn2, a coarser mesh of k-points may change the gradient by up to a quarter, or by 0.04 × 10²¹ V/m² where it is small."], "caution": "Some of these results are doubtful; see the notes after them.", "values": {"sites": {"Ba1": {"Vzz_1e21_V_per_m2": -5.55, "asymmetry": 0.51, "isotope": "137Ba", "quadrupole_coupling_size_MHz": 31.7, "highest_NQR_line_MHz": 16.5}, "Ba2": {"Vzz_1e21_V_per_m2": 6.4, "asymmetry": 0.7, "isotope": "137Ba", "quadrupole_coupling_size_MHz": 36.5, "highest_NQR_line_MHz": 19.7}, "Mg": {"Vzz_1e21_V_per_m2": 0.47, "asymmetry": 0.86, "Vzz_axis": "along a", "isotope": "25Mg", "quadrupole_coupling_size_MHz": 2.24, "highest_NQR_line_MHz": 0.606}, "Sn1": {"Vzz_1e21_V_per_m2": 19.4, "asymmetry": 0.94}, "Sn2": {"Vzz_1e21_V_per_m2": -8.74, "asymmetry": 0.31}}}, "structure": {"cell": {"a": 5.135, "b": 7.91, "c": 16.654}, "sites": [["Ba", "2a", 0, 0, 0], ["Ba", "4j", 0.5, 0, 0.3777], ["Mg", "8l", 0, 0.3026, 0.3298], ["Sn", "4h", 0, 0.1858, 0.5], ["Sn", "4i", 0, 0, 0.2183]], "relaxed_in": "r²SCAN", "starting_structure": "a calculated one from the Alexandria database"}, "ground_state": {"method": "r²SCAN", "program": "dft", "energy_above_hull_meV_per_atom": 24, "magnetic_order": "none"}, "notes_on_the_results": {"notes": ["Where the asymmetry is near 1, Vzz's sign and axis say little."]}, "run_times": {"this_property": ["r²SCAN single point with electric field gradients, 2 runs (11 atoms): 12 s (320 k-points) and 20 s (648 k-points) on 16 vCPUs (AMD EPYC)."]}}